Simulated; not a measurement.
{"formula": "Rb3CaCu2F9", "space_group": "P-3m1", "property": "band gap", "method": {"name": "HSE06, without phonons or spin–orbit coupling", "program": "dft", "known_error": "In our tests on 44 magnetic insulators of 3d metals, HSE06 missed the measured gap, mostly an edge of absorption, by 0.7 eV on average, and was usually too wide."}, "notes": ["The least direct gap is taken within one spin.", "HSE06's band edges were sought on its k-mesh, at points where the ground state's bands lie at or near their edges, and where its own levels pointed to a narrower gap. So a place that symmetry doesn't fix is usually taken from those bands, and is only rough.", "Excitations within a partly filled d shell can absorb light far below this gap.", "Coordinates of k are in the reciprocal axes of the conventional cell.", "The remaining notes are on the crystal's structure and ground state.", "Without a U, r²SCAN can turn an insulating oxide or halide with moments into a metal.", "r²SCAN can give a metal moments that are too large, or that the real one lacks, and can choose the wrong order."], "caution": "Some of these results are doubtful; see the notes after them.", "values": {"band_gap_eV": 3.42, "gap_type": "indirect, but nearly direct", "valence_top_at": "near k = (0.4, 0, 0)", "conduction_bottom_at": "near k = (0, 0.4, 0.25)", "least_direct_gap_eV": 3.43, "least_direct_gap_at": "near k = (0, 0.4, 0.25)", "sizes_of_the_largest_moments_within_atomic_spheres_μB": {"Cu": 0.86}}, "structure": {"cell": {"a": 5.919, "c": 7.277}, "sites": [["Rb", "1a", 0, 0, 0], ["Rb", "2d", "1/3", "2/3", 0.3279], ["Ca", "1b", 0, 0, 0.5], ["Cu", "2d", "1/3", "2/3", 0.8452], ["F", "3e", 0.5, 0, 0], ["F", "6i", 0.1746, 0.8254, 0.6808]], "relaxed_in": "r²SCAN", "starting_structure": "a calculated one from the Alexandria database"}, "ground_state": {"method": "r²SCAN", "program": "dft", "energy_above_hull_meV_per_atom": 37, "band_gap_eV": 0.0, "magnetic_order": "ferromagnetic", "kind_of_order_is_decided_in_this_method": false}, "notes_on_the_results": {"notes": ["At their nearest, the two edges' k-points lie 0.22 Å⁻¹ apart.", "Both edges belong to the minority spin.", "HSE06's state is the lower of two that were found with the d or f orbitals filled differently, by 84 meV per atom.", "The structure was relaxed as a metal's, since r²SCAN leaves it no gap.", "The remaining notes are on the crystal's structure and ground state.", "The magnetic order is undecided, since the lowest states are too close to rank with confidence.", "The Cu ions lie on a symmetry axis and, by a rough count from the net moment, may have their d level partly filled, and no run started from a Jahn–Teller distortion that alternates from ion to ion. So r²SCAN could have missed a gap that needs such a distortion, or an order of the orbitals or charges."]}, "run_times": {"this_property": ["HSE06 single point with band energies (15 atoms, 100 k-points, bands at 8 k-points, spin-polarised): 3.1 min on 16 vCPUs (AMD EPYC).", "PBEsol+U single point, 6 runs (15 atoms, 18 k-points, spin-polarised): 7 to 10 s each on 4 vCPUs, summing to 55 s.", "PBEsol+U search for the lowest filling of the orbitals (15 atoms, 18 k-points, spin-polarised, light settings): 1.7 min on 4 vCPUs (AMD EPYC).", "HSE06 single point with band energies (15 atoms, 100 k-points, bands at 8 k-points, spin-polarised): 4.0 min on 16 vCPUs (Intel Xeon).", "Together these used 2.1 vCPU-hours."]}}